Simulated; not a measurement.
{"formula": "C7H9NO3", "space_group": "P2_12_12_1", "property": "band gap", "method": {"name": "HSE06, without phonons or spin–orbit coupling, but for the values that name the coupling", "program": "dft", "known_error": "In our tests on crystals of molecules or rare-gas atoms, HSE06's gap was 2 to 4.6 eV narrower than our G₀W₀'s and 3.8 narrower than one measured band gap, though 0.3 above one edge of absorption."}, "notes": ["HSE06's band edges were sought on its k-mesh, at points where the ground state's bands lie at or near their edges, and where its own levels pointed to a narrower gap. So a place that symmetry doesn't fix is usually taken from those bands, and is only rough.", "Coordinates of k are in the reciprocal axes of the conventional cell."], "structure": {"cell": {"a": 5.399, "b": 9.701, "c": 13.161}, "sites": [["C", "4a", 0.0492, 0.1442, 0.0794], ["C", "4a", 0.0925, 0.998, 0.7164], ["C", "4a", 0.0926, 0.841, 0.7063], ["C", "4a", 0.0915, 0.0142, 0.5216], ["C", "4a", 0.1388, 0.0038, 0.0528], ["C", "4a", 0.1572, 0.2141, 0.171], ["C", "4a", 0.1825, 0.0693, 0.6214], ["H", "4a", 0.0341, 0.4279, 0.9839], ["H", "4a", 0.0102, 0.9423, 0.0087], ["H", "4a", 0.0515, 0.3077, 0.8465], ["H", "4a", 0.0476, 0.7962, 0.7799], ["H", "4a", 0.0184, 0.1983, 0.2312], ["H", "4a", 0.0934, 0.5346, 0.7648], ["H", "4a", 0.1625, 0.3247, 0.1557], ["H", "4a", 0.2054, 0.1803, 0.6238], ["H", "4a", 0.2135, 0.0297, 0.7792], ["O", "4a", 0.1245, 0.6939, 0.4671], ["O", "4a", 0.1326, 0.5912, 0.1144], ["O", "4a", 0.1809, 0.215, 0.4336], ["N", "4a", 0.0457, 0.1141, 0.4415]], "relaxed_in": "r²SCAN+rVV10", "starting_structure": "a measured one from the Crystallography Open Database"}, "values": {"band_gap_eV": 4.02, "gap_type": "indirect, but nearly direct", "valence_top_at": "zone-boundary point k = (0.5, 0, 0.5)", "conduction_bottom_at": "near k = (0.35, 0, 0)", "least_direct_gap_eV": 4.03, "least_direct_gap_at": "near k = (0.4, 0, 0)", "band_gap_with_spin_orbit_eV": 4.02}, "ground_state": {"method": "r²SCAN+rVV10", "program": "dft", "energy_above_hull_meV_per_atom": 371, "band_gap_eV": 2.7, "magnetic_order": "none"}, "notes_on_the_results": {"notes": ["At their nearest, the two edges' k-points lie 0.30 Å⁻¹ apart.", "Spin–orbit coupling doesn't change the gap in r²SCAN on this structure, and so is taken not to change HSE06's.", "The remaining notes are on the crystal's structure and ground state.", "Its volume ends 6% smaller than in the measured structure from which it began. The calculation leaves out thermal and zero-point expansion."]}, "run_times": {"this_property": ["HSE06 single point with band energies (80 atoms, 20 k-points, bands at 7 k-points): 80 s on 32 vCPUs (Intel Xeon).", "r²SCAN single point, 2 runs (80 atoms): 17 s (16 k-points) and 25 s (60 k-points) on 16 vCPUs (Intel Xeon).", "r²SCAN single point with band energies, 3 runs (80 atoms, 16 k-points): from 26 s (bands at 44 k-points) to 27 s (bands at 24 k-points) on 16 vCPUs, summing to 79 s.", "r²SCAN+SOC single point with band energies (80 atoms, 16 k-points, with a search for the band edges over many further k-points): 2.4 min on 16 vCPUs (AMD EPYC).", "Together these used 1.9 vCPU-hours.", "Of these, the runs added for a study of the band edges with spin–orbit coupling (methods run: r²SCAN, r²SCAN+SOC) used 70 vCPU-minutes.", "A calculation may also rest on runs that weren't added for it."]}}